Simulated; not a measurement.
{"formula": "Na2CaWF8", "space_group": "Pmmm", "property": "relaxed structure and formation energy", "method": {"name": "r²SCAN+U (U = 3 eV on W)", "program": "dft", "known_error": "On oxides and halides with a U in our tests, it missed measured formation enthalpies by 0.03 eV per atom and volumes by 1% on average. Its competing phases and elements may have used any of our builds. Put on one zero, their energies agreed within 0.13 meV per atom in nine of ten, but about one magnetic run in fifty ended in another state."}, "notes": ["A learned potential took the relaxation's first steps, and DFT finished it. No distortion of lower symmetry was looked for, except any that an order of spins or orbitals brings, so the crystal may be unstable against one.", "The values with spin–orbit coupling rest on a further run, with no atom moved and the spins started along c. All the others leave it out.", "The hull is built from a list of measured and predicted phases of these elements, in the same method. Most of those were relaxed by a learned potential and then loosely by DFT, which in a few left the potential's cell as it was.", "The energies of the metals with a U, and of O₂, F₂ and Cl₂, each have a shift that is fitted to measured formation enthalpies.", "In our tests on fluorides of Cr and Co, the method favoured the metal's higher valence by about 0.2 eV per metal atom, which bears on the energy above the hull.", "A label such as F1 counts that element's sites, in the structure's order.", "The formation energy is relative to bcc Na, fcc Ca, W's fitted energy and F₂'s fitted energy.", "Our list of phases has no other structure of this formula, so none was compared.", "The formation energy isn't corrected for spin–orbit coupling.", "The gap in r²SCAN+U may be too narrow, but a U on Mo or W can also open a gap in a crystal that is really a metal.", "The magnetic orders were compared without spin–orbit coupling, which is strong on W, and can change which is lowest.", "r²SCAN+U can choose the wrong magnetic order, or give one to a crystal that really has none."], "caution": "Some of these results are doubtful; see the notes after them.", "structure": {"cell": {"a": 3.622, "b": 5.452, "c": 7.574}, "sites": [["Na", "2q", 0, 0, 0.236], ["Ca", "1f", 0.5, 0.5, 0], ["W", "1h", 0.5, 0.5, 0.5], ["F", "2m", 0, 0.2532, 0], ["F", "2n", 0, 0.2897, 0.5], ["F", "4v", 0.5, 0.2753, 0.2844]], "relaxed_in": "r²SCAN+U (U = 3 eV on W)", "before_relaxation": {"source": "a calculated one from the Alexandria database", "space_group": "Pmmm", "cell": {"a": 3.696, "b": 5.561, "c": 7.725}, "sites": [["Na", "2q", 0, 0, 0.2337], ["Ca", "1f", 0.5, 0.5, 0], ["W", "1h", 0.5, 0.5, 0.5], ["F", "2m", 0, 0.256, 0], ["F", "2n", 0, 0.2901, 0.5], ["F", "4v", 0.5, 0.2754, 0.284]]}}, "values": {"formation_energy_eV_per_atom": -3.219, "energy_above_hull_meV_per_atom": 32, "band_gap_eV": 3.59, "gap_is_direct": true, "least_direct_gap_eV": 3.59, "density_g_per_cm3": 4.68, "volume_Å3_per_atom": 12.46, "magnetic_order": "ferromagnetic", "kind_of_order_is_decided_in_this_method": false, "net_moment_μB_per_formula_unit": 2.0, "band_gap_with_spin_orbit_eV": 3.61, "dimensions_of_bonding": 3, "is_polar": false, "nearest_neighbours_Å": {"W–F": 2.04, "Ca–F": 2.26, "Na–F": 2.26}, "neighbours": {"Na": "8 F (2 at 2.26, 4 at 2.38 and 2 at 2.55 Å) [NaF₈ cube]", "Ca": "8 F (4 at 2.26 and 4 at 2.48 Å) [CaF₈ cube]", "W": "8 F (4 at 2.04 and 4 at 2.14 Å) [WF₈ cube]", "F1": "2 Ca at 2.26 Å and 2 Na at 2.26 Å", "F2": "2 W at 2.14 Å (115° apart) and 2 Na at 2.55 Å", "F3": "1 W at 2.04 Å, 2 Na at 2.38 Å and 1 Ca at 2.48 Å"}, "shortest_distances_of_other_pairs_Å": {"Na–Na": 3.57, "Ca–Ca": 3.62, "W–W": 3.62, "Na–Ca": 3.73, "Ca–W": 3.79, "Na–W": 3.84}, "lowest_mixture_of_other_formulas": [{"formula": "Na2WF6", "space_group": "P4_2/mnm", "share_of_atoms": 0.75, "formation_energy_eV_per_atom": -2.916, "structure_is_from": "OQMD"}, {"formula": "CaF2", "space_group": "Fm-3m", "share_of_atoms": 0.25, "formation_energy_eV_per_atom": -4.259, "structure_is_from": "the Materials Project"}], "energy_above_that_mixture_meV_per_atom": 32}, "notes_on_the_results": {"notes": ["Another state ties with parallel spins, which are shown by convention.", "Through its 8 F, Na shares edges with 4 Na, 4 Ca and 4 W. Through its 8 F, Ca shares edges with 8 Na, 2 Ca and 2 W. Through its 8 F, W shares edges with 8 Na, 2 Ca and 2 W.", "The magnetic order is undecided, since the lowest states are too close to rank with confidence.", "The gap depends on the order: in r²SCAN+U and on the same k-points, another state, with opposed spins and no net moment, has a gap that is 0.08 eV wider.", "Occupations of the d shells' natural orbitals, out of 1 for each spin, with U = 3 eV on W: W, majority 0.99, 0.98, 0.27, 0.25, 0.22 and minority 0.25, 0.23, 0.20, 0.11 × 2.", "The electrons with a U may settle in several states, and this is the lowest that a search found in this cell.", "The band gap is direct, at the zone-boundary point k = (0.5, 0.5, 0). Both edges of the gap belong to the majority spin. Here k is in the reciprocal axes of the conventional cell.", "A U works against bonds between atoms of Mo or W, and favours moments in their place. In our tests the U stretched the Mo–Mo pairs of four halides 0.6 to 0.7 Å beyond their measured lengths, which r²SCAN alone missed by 0.2 to 0.3. It stretched two other crystals' by 0.2, and left several as they were. In this crystal, atoms of Mo or W have moments, and their polyhedra share edges or faces. Not all such neighbours really bond. But if these do, their moments, their couplings and the gap may be false, and a form with shorter bonds may be more stable."]}, "run_times": {"relaxation_and_ground_state": ["The learned potential PET-MAD, first guess at the structure, which DFT may not use (12 atoms): 10 s on 4 vCPUs (AMD EPYC).", "r²SCAN+U single point, 21 runs: from 10 s (12 atoms, 36 k-points, spin-polarised, light settings) to 33 s (24 atoms, 40 k-points, spin-polarised, light settings) on 4 vCPUs (Intel Xeon), summing to 6.9 min.", "r²SCAN+U single point, 4 runs (spin-polarised): from 7 s to 23 s (both of those: 48 atoms, 24 k-points, light settings) on 16 vCPUs, summing to 62 s.", "r²SCAN+U search for the lowest filling of the orbitals, 2 runs (12 atoms, 16 k-points, spin-polarised, light settings): 14 to 22 s each on 4 vCPUs (Intel Xeon).", "r²SCAN+U relaxation (12 atoms, 60 k-points, spin-polarised, 6 steps): 21 s on 4 vCPUs (Intel Xeon).", "r²SCAN+U single point with band energies, 2 runs (12 atoms, 256 k-points, spin-polarised): 9 s (bands at 13 k-points) and 28 s (bands at 102 k-points) on 16 vCPUs.", "r²SCAN+U single point with band energies (12 atoms, 54 k-points, bands at 14 k-points, spin-polarised): 12 s on 4 vCPUs (Intel Xeon).", "r²SCAN+U+SOC single point with band energies (12 atoms, 54 k-points, bands at 14 k-points): 17 s on 16 vCPUs (Intel Xeon).", "Together these used 64 vCPU-minutes."]}}